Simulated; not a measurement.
{"formula": "ZnMnSe2", "space_group": "R3m", "property": "magnetic ground state among collinear orders", "method": {"name": "r²SCAN", "program": "dft", "known_error": "On insulators without a U in our tests, it told rightly whether a magnet has a net moment or is an antiferromagnet in 124 of 135, missed measured ordered moments by 0.4 μB on average, and gave an order to 9 of 22 that really have none. Its competing phases and elements may have used any of our builds. Put on one zero, their energies agreed within 0.13 meV per atom in nine of ten, but about one magnetic run in fifty ended in another state."}, "notes": ["The moments are spins alone, and a site's is that within a sphere whose radius is about 0.4 of its atom's shortest bond."], "caution": "Some of these results are doubtful; see the notes after them.", "values": {"magnetic_order": "antiferromagnetic", "kind_of_order_is_decided_in_this_method": true, "net_moment_μB_per_formula_unit": 0.0, "site_moments_μB": {"Mn": [4.23, -4.23]}, "list_of_orders": [{"order": "the ground state's order (spins opposed in 2/3 of the Mn–Mn pairs at 4.08 Å, 1/3 at 7.07 Å and 1/3 at 7.10 Å)", "energy_meV_per_magnetic_atom": -87}, {"order": "spins opposed in 2/3 of the Mn–Mn pairs at 4.08 Å, 2/3 at 7.07 Å and 1/3 at 7.10 Å", "energy_meV_per_magnetic_atom": -87}, {"order": "spins opposed in 2/3 of the Mn–Mn pairs at 4.08 Å, 1/3 at 7.07 Å and 2/3 at 7.10 Å", "energy_meV_per_magnetic_atom": -86}, {"order": "spins opposed in 2/3 of the Mn–Mn pairs at 4.08 Å, 2/3 at 7.07 Å and 2/3 at 7.10 Å", "energy_meV_per_magnetic_atom": -82}, {"order": "parallel spins", "energy_meV_per_magnetic_atom": 0}]}, "structure": {"cell": {"a": 4.052, "c": 20.132}, "sites": [["Zn", "3a", 0, 0, 0], ["Mn", "3a", 0, 0, 0.4994], ["Se", "3a", 0, 0, 0.3732], ["Se", "3a", 0, 0, 0.8779]], "relaxed_in": "r²SCAN", "starting_structure": "a calculated one from the Materials Project"}, "ground_state": {"method": "r²SCAN", "program": "dft", "energy_above_hull_meV_per_atom": 14}, "notes_on_the_results": {"notes": ["By their coarse meshes of k-points, the list's energies can be several meV off.", "Spins are opposed in 2/3 of the Mn–Mn pairs at 4.05 Å. The spins form (110) layers 2.0 Å apart, two up and two down.", "This is the lowest state found from six collinear starts. The list's distances and energies, per Mn, are from rougher runs with fewer k-points, on the structure relaxed from parallel spins. With the two compared states relaxed and with the full k-points, this state lies 93 meV per Mn below parallel spins. The list leaves out further states, from −7.1 up.", "By our own fit to the orders' energies, the Mn–Mn pairs at 4.08 Å favour opposed spins, yet this order has 1/3 of them parallel. So a non-collinear order, which this search leaves out, is likely to be lower.", "In its magnetic order, a distortion shifts atoms by up to 0.02 Å, which is averaged out in the structure that is given.", "Without a U, the gap in r²SCAN of a compound with moments on an open d shell can be several times too narrow."]}}